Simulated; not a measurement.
{"formula": "Mg2ZnMoN4", "space_group": "I-42m", "property": "infrared spectrum", "method": {"name": "r²SCAN, from the harmonic vibrations at Γ and the Born charges", "program": "dft", "known_error": "In our tests of r²SCAN on 200 measured infrared and Raman lines of 41 crystals, half of the frequencies were within 1.6% and nine in ten within 7%, soft ones worst, but no intensity was compared with a measurement."}, "notes": ["By symmetry, the optical modes are 2A1 + 2B1, seen in Raman spectra alone; 4B2 + 6E, seen in both Raman and infrared spectra; and A2, seen in neither.", "Only a few kinds of bond are examined in naming a mode's motion, so it may also stretch others.", "The lines are at their harmonic, transverse frequencies. Stability away from Γ wasn't calculated. Intensities are areas, averaged over directions and for a mole of the formula as it's written. A relative one has the largest as 100, and is null where symmetry forbids the line. Brackets give the direction of the field that is absorbed. Only the main shares of the kinetic energy are given.", "The remaining notes are on the crystal's structure and ground state.", "The gap in r²SCAN is typically 20 to 30% too narrow, by our tests."], "values": {"infrared_active_lines": 10, "strongest_line_cm-1": 690, "its_intensity_km_per_mol": 4453, "total_intensity_km_per_mol": 8846, "highest_polar_longitudinal_frequency_cm-1": 835, "lines": [{"frequency_cm-1": 165, "symmetry": "B2 (∥ c)", "relative_intensity": 0, "raman_active": true, "kinetic_energy": "Zn 72%, Mo 22%"}, {"frequency_cm-1": 176, "symmetry": "E (⊥ c)", "relative_intensity": 4, "raman_active": true, "kinetic_energy": "Zn 67%, Mg 17%"}, {"frequency_cm-1": 263, "symmetry": "E (⊥ c)", "relative_intensity": 8, "raman_active": true, "kinetic_energy": "Mg 43%, Mo 38%, N 16%"}, {"frequency_cm-1": 286, "symmetry": "B1", "relative_intensity": null, "raman_active": true, "kinetic_energy": "Mg 86%"}, {"frequency_cm-1": 330, "symmetry": "E (⊥ c)", "relative_intensity": 7, "raman_active": true, "kinetic_energy": "Mg 73%, N 24%"}, {"frequency_cm-1": 369, "symmetry": "B2 (∥ c)", "relative_intensity": 5, "raman_active": true, "kinetic_energy": "Mg 55%, Mo 25%, N 18%"}, {"frequency_cm-1": 446, "symmetry": "E (⊥ c)", "relative_intensity": 2, "raman_active": true, "kinetic_energy": "N 70%, Mg 26%"}, {"frequency_cm-1": 465, "symmetry": "B2 (∥ c)", "relative_intensity": 18, "raman_active": true, "kinetic_energy": "N 75%, Mg 24%"}, {"frequency_cm-1": 484, "symmetry": "A2", "relative_intensity": null, "raman_active": false, "kinetic_energy": "N 100%"}, {"frequency_cm-1": 512, "symmetry": "E (⊥ c)", "relative_intensity": 22, "raman_active": true, "kinetic_energy": "N 75%, Mg 24%"}, {"frequency_cm-1": 537, "symmetry": "A1", "relative_intensity": null, "raman_active": true, "kinetic_energy": "N 100%"}, {"frequency_cm-1": 579, "symmetry": "B1", "relative_intensity": null, "raman_active": true, "kinetic_energy": "N 86%"}, {"frequency_cm-1": 690, "symmetry": "E (⊥ c)", "relative_intensity": 100, "raman_active": true, "kinetic_energy": "N 83%, Mo 17%", "motion": "stretches Mo–N"}, {"frequency_cm-1": 714, "symmetry": "B2 (∥ c)", "relative_intensity": 32, "raman_active": true, "kinetic_energy": "N 83%, Mo 16%", "motion": "stretches Mo–N"}, {"frequency_cm-1": 866, "symmetry": "A1", "relative_intensity": null, "raman_active": true, "kinetic_energy": "N 100%", "motion": "stretches Mo–N"}]}, "structure": {"cell": {"a": 4.641, "c": 9.326}, "sites": [["Mg", "4d", 0, 0.5, 0.25], ["Zn", "2a", 0, 0, 0], ["Mo", "2b", 0, 0, 0.5], ["N", "8i", 0.2316, 0.2316, 0.3846]], "relaxed_in": "r²SCAN", "starting_structure": "a calculated one from the Alexandria database"}, "ground_state": {"method": "r²SCAN", "program": "dft", "energy_above_hull_meV_per_atom": 34, "magnetic_order": "none"}, "notes_on_the_results": {"notes": ["The Born charges, as means over directions and each element's atoms, are 2.14 for Mg, 2.21 for Zn, 3.65 for Mo and −2.54 for N. A line's dipole needn't follow from the mean Born charges, since their principal values run from 1.84 to 2.75 for Mg, from 0.85 to 2.89 for Zn and from −4.48 to −1.52 for N."]}, "run_times": {"this_property": ["r²SCAN DFPT Γ-point phonons, permittivity and Born charges with their ground state (8 atoms, 128 k-points, further k-points of its own for the field's response): 18 s on 16 vCPUs (Intel Xeon)."]}}